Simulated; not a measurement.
{"formula": "AgNi(CO3)2", "space_group": "C2/c", "property": "band gap and magnetic moments under pressure", "method": {"name": "r²SCAN+U (U = 2.4 eV on Ni), from cells of slightly less and more volume with the shape and atoms relaxed, at 0 K", "program": "dft", "known_error": "In our tests of r²SCAN on nine mostly stiff crystals without moments, the gap's dE/d ln V was on average 1.0 eV from the measured one and its dE/dP 7 meV per GPa, though a soft crystal's error per GPa can be many times that, and those tests say nothing of a magnet's slopes."}, "notes": ["The remaining notes are on the crystal's structure and ground state.", "r²SCAN+U can choose the wrong magnetic order, or give one to a crystal that really has none."], "caution": "Some of these results are doubtful; see the notes after them.", "structure": {"cell": {"a": 7.752, "b": 9.583, "c": 5.886, "beta": 105.93}, "sites": [["Ag", "4e", 0, 0.1214, 0.25], ["Ni", "4e", 0, 0.5891, 0.25], ["C", "8f", 0.2448, 0.1501, 0.7518], ["O", "8f", 0.1181, 0.4148, 0.1156], ["O", "8f", 0.1285, 0.0758, 0.6067], ["O", "8f", 0.2259, 0.2824, 0.7582]], "relaxed_in": "r²SCAN+U (U = 2.4 eV on Ni)", "starting_structure": "a calculated one from the Alexandria database"}, "values": {"gap_slope_with_pressure_meV_per_GPa": 5.4, "gap_slope_with_log_volume_eV": -0.54, "least_direct_gap_slope_with_log_volume_eV": -0.52, "log_moment_slope_with_log_volume": 0.07, "hydrostatic_bulk_modulus_GPa": 99.6}, "ground_state": {"method": "r²SCAN+U", "program": "dft", "energy_above_hull_meV_per_atom": 82, "band_gap_eV": 0.49, "magnetic_order": "antiferromagnetic"}, "notes_on_the_results": {"notes": ["With 2% less and more volume (steps of 0.02 in ln V), and the shape and atoms relaxed, in the same magnetic order, the pressure changes by +2.09 and −1.89 GPa, which is a bulk modulus of 99.6 GPa. Each 1% of volume changes a by 0.38%, b by 0.28% and c by 0.49%, and the angles too.", "The r²SCAN+U gap changes by +9 meV when squeezed and by −12 meV when stretched, so dE/d ln V is −0.54 eV and dE/dP is 5.4 meV per GPa.", "The least direct gap changes by +9 meV when squeezed and by −12 meV when stretched, so its dE/d ln V is −0.52 eV and its dE/dP is 5.2 meV per GPa.", "The integral of the spin density's size, which is 0.27 μB per atom, changes by −0.15% when squeezed and by +0.12% when stretched, so d ln m/d ln V is 0.07.", "A slope of under 1 eV in the volume is within the method's error, so even its sign is unsure.", "The remaining notes are on the crystal's structure and ground state.", "The crystal has moments on Ag, which has no U, and in our tests on such compounds the gap in r²SCAN+U was typically a third of HSE06's."]}, "run_times": {"this_property": ["r²SCAN+U relaxation in a fixed cell, 7 runs (40 atoms, 108 k-points, spin-polarised): from 64 s (3 steps) to 99 s (6 steps) on 16 vCPUs (AMD EPYC), summing to 10 min.", "r²SCAN+U single point with band energies, 3 runs (40 atoms, 108 k-points, bands at 37 k-points, spin-polarised): 55 s to 1.8 min each on 16 vCPUs, summing to 3.7 min.", "Together these used 3.7 vCPU-hours."]}}